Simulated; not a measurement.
{"formula": "AgGeF5", "space_group": "C2/c", "property": "effective masses", "method": {"name": "r²SCAN without spin–orbit coupling or phonons, as the bare bands' conductivity masses, averaged over each edge's carriers at 300 K", "program": "The DFT code and BoltzTraP2 26.3.1", "known_error": "We have no test on bands as narrow as its holes', whose masses depend strongly on the functional, and whose real carriers often hop as small polarons, while in our tests the electrons' masses of 12 semiconductors were 8% off HSE06's."}, "notes": ["A carrier's mass is the harmonic mean over directions.", "The distance to the next band is the least at one k-point, among the states within 0.1 eV of the edge.", "Coordinates of k are in the reciprocal axes of the conventional cell.", "The remaining notes are on the crystal's structure and ground state.", "r²SCAN puts Cu's and Ag's filled d levels too high, so such a compound's gap is typically 1 to 2 eV too narrow, and can close."], "structure": {"cell": {"a": 8.559, "b": 9.719, "c": 6.117, "beta": 125.13}, "sites": [["Ag", "4e", 0, 0.1296, 0.25], ["Ge", "4c", 0.25, 0.25, 0], ["F", "4e", 0, 0.6821, 0.25], ["F", "8f", 0.1588, 0.0887, 0.0122], ["F", "8f", 0.2378, 0.3068, 0.2651]], "relaxed_in": "r²SCAN", "starting_structure": "a calculated one from the Alexandria database"}, "values": {"electron_mass_mₑ": 0.56, "electron_masses_by_direction_mₑ": {"at 7° from c": 0.53, "at 7° from the normal to the bc plane": 0.56, "along b": 0.59}, "electron_density_of_states_mass_mₑ": 0.55, "effective_density_of_conduction_states_at_300_K_per_cm3": 1e+19, "conduction_bottom_at": "Γ", "distance_to_the_next_conduction_band_eV": 3.52, "hole_mass_mₑ": 27, "hole_masses_by_direction_mₑ": {"at 8° from the normal to the ab plane": 20, "along b": 25, "at 8° from a": 48}, "hole_density_of_states_mass_mₑ": 28, "effective_density_of_valence_states_at_300_K_per_cm3": 3.7e+21, "valence_top_at": "near k = (0.13, 0, 0.38)", "distance_to_the_next_valence_band_eV": 0.0}, "ground_state": {"method": "r²SCAN", "program": "dft", "energy_above_hull_meV_per_atom": 0, "magnetic_order": "none"}, "run_times": {"this_property": ["r²SCAN single point with band energies, 5 runs (14 atoms, 48 k-points): from 7 s (bands at 76 k-points) to 17 s (bands at 320 k-points) on 16 vCPUs, summing to 63 s.", "r²SCAN single point with band energies (14 atoms, 48 k-points, bands at 1 k-point): 8 s on 4 vCPUs (AMD EPYC).", "BoltzTraP2, band interpolation and Boltzmann transport (14 atoms, 10 bands, 467 irreducible k-points): 9 s on 4 vCPUs (AMD EPYC).", "Together these used 18 vCPU-minutes."]}}